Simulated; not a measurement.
{"formula": "Sc2NiPt", "space_group": "P4/mmm", "property": "electric field gradients and quadrupole couplings", "method": {"name": "r²SCAN", "program": "our DFT code", "known_error": "These runs use's own PAW data, which differ from the ground state's."}, "notes": ["The gradients are for atoms at rest. Vzz is the tensor's principal value of largest size. A coupling is the size of eQVzz/h, for the isotope's tabulated quadrupole moment Q (Stone, IAEA, INDC(NDS)-0833, 2021).", "Spin–orbit coupling is left out, which can move the gradients at and beside Pt. In our tests it moved some heavy elements' by next to nothing, and Bi's in Bi₂Se₃ by over half.", "We haven't compared a gradient at Pt with measurement, so the known error doesn't cover it."], "caution": "Some of these results are doubtful; see the notes after them.", "values": {"sites": {"Sc": {"Vzz_1e21_V_per_m2": 1.28, "asymmetry": 0.5, "isotope": "45Sc", "quadrupole_coupling_size_MHz": 6.79, "highest_NQR_line_MHz": 1.42}, "Ni": {"Vzz_1e21_V_per_m2": -0.12, "asymmetry": 0.0, "isotope": "61Ni", "quadrupole_coupling_size_MHz": 0.482, "highest_NQR_line_MHz": 0.241}, "Pt": {"Vzz_1e21_V_per_m2": 6.36, "asymmetry": 0.0, "Vzz_axis": "along c"}}}, "structure": {"cell": {"a": 4.531, "c": 3.266}, "sites": [["Sc", "2e", 0, 0.5, 0.5], ["Ni", "1a", 0, 0, 0], ["Pt", "1c", 0.5, 0.5, 0]], "relaxed_in": "r²SCAN", "starting_structure": "a calculated one from the Open Quantum Materials Database"}, "ground_state": {"method": "r²SCAN", "program": "our DFT code", "energy_above_hull_meV_per_atom": 12, "magnetic_order": "none"}, "notes_on_the_results": {"notes": ["By Löwdin's projections in our DFT code, Pt's d orbitals hold 9.02 electrons, and dxy + dx²−y² − (dxz + dyz)/2 − dz² is −0.02, with z along the axis of Vzz. These counts move charge from anions to cations, so they compare only between sites with like neighbours, and to about 0.03 electron. A positive imbalance makes Vzz more positive, but uneven p orbitals, which aren't counted, often outweigh it.", "The gradient at Pt is what is left of large parts that cancel.", "The gradient at Ni is less sure than the known error says. In our repeats of gradients over 0.3 × 10²¹ V/m² that passed our other checks, our DFT code's and VASP's sizes differed by over a quarter at 17 of 48 sites of Ni, against 4% of the sites of most other elements.", "At Sc and Ni, a coarser mesh of k-points may change the gradient by up to a quarter, or by 0.04 × 10²¹ V/m² where it is small.", "The remaining notes are on the crystal's structure and ground state.", "Another structure of this formula, one from the Materials Project in space group Fm-3m, lies 11 meV per atom below the crystal."]}, "run_times": {"this_property": ["Our DFT code, r²SCAN single point with electric field gradients (4 atoms, 14,994 k-points): 69 s on 4 vCPUs (Intel Xeon).", "Our DFT code, r²SCAN single point with electric field gradients on a coarser k-mesh as a check (4 atoms, 5,508 k-points): 38 s on 4 vCPUs (Intel Xeon).", "Our DFT code, r²SCAN single point (4 atoms, 3,146 k-points): 24 s on 4 vCPUs (AMD EPYC).", "Together these used 8.7 vCPU-minutes."]}}